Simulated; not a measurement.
{"formula": "ZnInGaO4", "space_group": "R3m", "property": "point defect", "of": {"defect": "Se on O's site", "site": ["O", "3a", 0, 0, 0.3553]}, "method": {"name": "r²SCAN supercell at one k-point, searched from several starting structures in PBEsol, relaxed in VASP, given its energies by single points in our DFT code, corrected for its size, and set against HSE06's band edges, with VASP's changes of energy in a larger supercell of 175 atoms", "program": "VASP 6.6.1 for the supercells' structures, with our DFT code for their energies, our DFT code for the band edges and the permittivity, and pydefect 0.10.1 for the correction", "known_error": "This sort of defect wasn't checked systematically, but donors' levels deeper than 0.1 eV were 0.4 eV from measured ones on average, and anion vacancies' 0.6 eV; formation energies were 0.5 eV off for Schottky and Frenkel pairs, nearly all in halides, and a like calculation of neutral oxygen vacancies was 0.8 eV off; those tests had no larger supercell. All those tests but the oxygen vacancies' had VASP's energies for the supercells, and not our DFT code's. The cells weren't relaxed again in our DFT code, which would usually change the energies only slightly. A capture's relaxation and emission peak are more sensitive to that."}, "notes": ["The remaining notes are on the crystal's structure and ground state.", "The gap of an oxide of Zn, Cd, In or tetravalent Sn in r²SCAN is often half the real one."], "structure": {"cell": {"a": 3.311, "c": 25.764}, "sites": [["Zn", "3a", 0, 0, 0], ["In", "3a", 0, 0, 0.2157], ["Ga", "3a", 0, 0, 0.4316], ["O", "3a", 0, 0, 0.0977], ["O", "3a", 0, 0, 0.3553], ["O", "3a", 0, 0, 0.5074], ["O", "3a", 0, 0, 0.9235]], "relaxed_in": "r²SCAN", "starting_structure": "a calculated one from the Materials Project"}, "values": {"host_band_gap_eV": 3.01, "stable_charges": [4, 2, 1, 0], "further_charges_may_be_stable": true, "transition_levels": [{"charges": "+4/+2", "above_valence_band_eV": 0.93, "below_conduction_band_eV": 2.08}, {"charges": "+2/+1", "above_valence_band_eV": 0.99, "below_conduction_band_eV": 2.02}, {"charges": "+1/0", "above_valence_band_eV": 1.24, "below_conduction_band_eV": 1.77}], "formation_energy_with_fermi_level_at_valence_band_top_eV": {"+4": -2.07, "+3": -0.9, "+2": -0.21, "+1": 0.77, "0": 2.01}, "formation_energy_with_fermi_level_in_mid_gap_eV": 2.01, "growth_for_these_energies": {"favours_the_defect": "most", "chemical_potentials_from_elements_at_0_K_eV": {"Se": 0.0, "O": -1.57}, "in_equilibrium_with": ["the phases into which the crystal would decompose, in its place", "solid ZnO from the Materials Project", "solid ZnSe from the Materials Project"]}, "unpaired_electrons": {"+4": 0, "+2": 0, "+1": 1, "0": 0}, "capture_of_a_carrier": {"charge_before": 1, "captures": "electron", "zero_phonon_line_eV": 1.77, "relaxation_energy_eV": 0.71, "mean_phonon_energy_meV": 49, "huang_rhys_factor": 14.4, "classical_barrier_to_nonradiative_capture_eV": 0.4, "emission_peak_if_radiative_eV": 1.07, "emission_width_at_300_K_eV": 0.51}}, "ground_state": {"method": "r²SCAN", "program": "our DFT code", "energy_above_hull_meV_per_atom": 22, "magnetic_order": "none"}, "notes_on_the_results": {"notes": ["Charges from +4 to −2 were calculated, in a supercell of 63 atoms whose images lie 9.9 Å apart. There, at one mean-value k-point, away from Γ, VASP relaxed 90 defect structures with PBEsol, and then, with r²SCAN, the best at each charge that the defect held. A relaxation stops, often at its first step in the second functional, once it is predicted to gain under 4 meV more in the first or 8 meV in the second, and that gain is counted. One that runs out of steps may have up to 50 meV left. The size correction (after Kumagai and Oba) uses a static permittivity of 9.4 to 13.0 by axis. Each of three sites of O had its own search through the charges. The numbers here are for the site O2, on which the defect costs least in r²SCAN, to within 0.1 eV, in mid-gap. Of the four sites that O has, only three were calculated.", "Aligned by the mean electrostatic potential, HSE06's valence-band top lies 0.96 eV below r²SCAN's, and its conduction-band bottom 0.29 eV above r²SCAN's, whose gap is 1.76 eV with the supercell's settings. Unless it is said below, a deep level stays put while those edges move, so its depth changes by that edge's shift.", "The formation energies and levels are from single points in our DFT code with r²SCAN, at the same k-point, on the structures that VASP relaxed: the perfect cell's and the defect's at charges of +4, +3, +2, +1 and 0, and also as the trapped hole distorts it. The elements' energies are our DFT code's too, as the chemical potentials are. The structures, the spins, the orbitals that decide which states count, the changes in the larger supercell and the relaxation that follows a capture are VASP's. So are r²SCAN's own gap and band edges above. Any other structure's energy is VASP's, plus the two codes' difference at the nearest of those charges.", "With r²SCAN, VASP also relaxed the states that are stable or nearly so in a larger supercell, of 175 atoms whose images lie 12.8 Å apart, and corrected them likewise. That changed their energies by −0.19 eV at +4, −0.09 eV at +3, −0.14 eV at +2, −0.16 eV at +1, −0.13 eV at +1 with the hole trapped, −0.16 eV at +1 with the hole trapped in another way and −0.16 eV at 0. The results include those changes, while the structures, the relaxation that follows a capture and any other state's energy are the first cell's. Counting from the valence-band top, the first cell alone gave (+4/+2) at 0.91 eV; (+2/+1) at 1.00 eV; (+1/0) at 1.23 eV. A still larger cell might move the formation energy by up to as much again, either way.", "The level (+4/+2) takes more than one electron at once (negative U), and there the charge +3 lies 0.24 eV higher.", "At a charge of 0, it has 3 Zn at 2.32 Å and 1 Ga at 2.36 Å, where O had 1 Ga at 1.97 Å and 3 Zn at 1.99 Å, and lies 0.3 Å off the site. At a charge of +1, with one unpaired electron and 42% of the atoms' spin on one Se, it has 3 Zn at 2.36 Å, 1 Ga at 2.45 Å and 1 O at 2.80 Å, where O had 1 Ga at 1.97 Å, 3 Zn at 1.99 Å and 1 O at 2.73 Å, and lies 0.3 Å off the site. At a charge of +2, it has 1 O at 1.92 Å and 1 Zn at 2.31 Å, where O had 1 Ga at 1.97 Å and 3 Zn at 1.99 Å (of which 2 Zn are now 2.40 Å away and 1 Ga is now 3.14 Å away), and lies 1.0 Å off the site, and one Zn atom has moved 0.9 Å away from the defect's site. At a charge of +4, it has 2 O at 1.82 to 1.85 Å, where O had 1 Ga at 1.97 Å and 3 Zn at 1.99 Å (of which 3 Zn are now 2.52 to 3.09 Å away and 1 Ga is now 3.19 Å away), and lies 1.4 Å off the site, and one Zn atom has moved 2.0 Å away from the defect's site.", "These energies put the crystal 22 meV per atom above its competing phases of other formulas, which is within the functional's error, so it is taken as level with them, which narrows the chemical potentials' range or fixes them.", "At a charge of +1 the defect can capture an electron from the conduction-band bottom, which frees 1.77 eV. The atoms then move, by 2.9 amu^½ Å in mass-weighted distance, and give 0.71 eV to phonons, so the emission peaks at 1.07 eV. Of that relaxation, 0.30 eV is the correction for the cell's size, mostly for the ions' polarisation beyond it. The motion and its forces are only those within the cell. By the forces that set off that motion, the phonons' mean energy is 49 meV, and so the Huang–Rhys factor is 14. That makes the band 0.44 eV wide at half its height in the cold, and 0.51 eV at 300 K. The two states' parabolas cross 0.40 eV up, which is the classical barrier to capture without light. Any error in HSE06's gap passes into these energies. Stiff modes rule the phonons' mean energy, so the Huang–Rhys factor is a lower bound. In our tests in GaN, this method's emission peaks were 0.15 to 0.9 eV too low.", "The levels on the other sites are only for information, and are from r²SCAN's energies in the first supercell, counted from HSE06's valence-band top. On O4 it costs 0.25 eV more in mid-gap, and has (+4/+2) at 0.73 eV; (+2/0) at 1.07 eV, though that isn't settled. On O1 it costs 1.94 eV more in mid-gap, and has (+2/0) at 1.64 eV. On O4 the levels aren't settled, since the search for a trapped hole found only one that is spread over many atoms, whose depth this method can't give. So a lower state on another site may have been missed.", "O₂ is taken as no richer than at 1000 K and 1 bar, and all else is at 0 K. With the Fermi level less than 0.52 eV above the valence-band top its energy is below zero, so it would form until it had pushed the Fermi level back.", "The size correction reaches 3.1 eV in the first supercell, so the energy at a charge of +4 and +3 is less sure. The level (+4/+2) lies inside r²SCAN's own valence band, and would leave the gap if it moved with that edge to HSE06's. No charge more positive than +4 was calculated, though it may reach one, so a level may be missing, and the formation energy too high. An electron that might trap itself beside it wasn't sought. Only the nearest neighbours are listed, so longer bonds may be left out. An element's sites are numbered in the order in which the structure lists them. HSE06 often makes so wide a gap too narrow, by a few tenths of an eV or, in the widest, by over 2 eV, so levels may lie further from one edge or both than is given, and one just inside the true gap may be missed. The edges' error also passes into the formation energies of charged states, and of those with a shallow or localised carrier.", "The functionals r²SCAN, HSE06 and DD-RSH-CAM agree that this defect can turn positive (a donor level), but not on its charges: in r²SCAN it is stable at a charge of +4, +2, +1 and 0; in HSE06 and DD-RSH-CAM at +4, +2 and 0. A level counts here however deep it is, and needn't dope the crystal. Further charges may be stable in each. Of the levels that can be compared, (+4/+2) differs most: r²SCAN, HSE06 and DD-RSH-CAM put it 31%, 30% and 44% of the way up their gaps, and differ by 14% of the gap. These results aren't independent: each hybrid starts from r²SCAN's structures and spins and tries no other charge, and r²SCAN takes HSE06's band edges. The programs differ too, since r²SCAN's energies are our DFT code's and a hybrid's are VASP's, which can account for part of any disagreement. In r²SCAN, the two programs put this defect's levels up to 0.04 eV apart, or 1.4% of the gap."]}, "run_times": {"this_property": ["Our DFT code, r²SCAN single point, 8 runs: from 4 s (7 atoms, 121 k-points) to 35 s (63 atoms, 1 k-point, spin-polarised, charged cell) on 4 vCPUs, summing to 2.5 min.", "Our DFT code, HSE06 single point with band energies (7 atoms, 121 k-points, bands at 3 k-points): 31 s on 16 vCPUs (AMD EPYC).", "Our DFT code, r²SCAN single point with band energies, 2 runs (7 atoms, 432 k-points): 5 s (bands at 4 k-points) and 11 s (bands at 19 k-points) on 4 vCPUs.", "Our DFT code, r²SCAN DFPT Γ-point phonons, permittivity and Born charges with their ground state (7 atoms, 256 k-points, further k-points of its own for the field's response): 15 s on 16 vCPUs (AMD EPYC).", "pydefect, finite-size charge corrections, 114 runs: 2 to 8 s each on 4 vCPUs (AMD EPYC), summing to 4.6 min.", "Its runs, timed or not, include those on the perfect crystal, and any on an element, but not those behind its hull of competing phases."]}}